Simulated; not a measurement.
{"formula": "Na8SnSb4", "space_group": "Fd-3m", "property": "pair of antisites", "of": {"defect": "Na and Sn on each other's sites", "charge": 0}, "method": {"name": "r²SCAN+rVV10 supercell, relaxed in a fixed cell", "program": "dft", "known_error": "It wasn't checked against measurement; in our tests larger cells changed it by up to 0.52 eV, and may change it by more where the two atoms aren't neighbours or leave their sites."}, "notes": ["Two nearby atoms of unlike elements, from among Na, Sb and Sn, were exchanged in a supercell of 78 atoms that repeats every 10.4 Å, and all atoms were relaxed in the fixed cell.", "Only the neutral defect was calculated, though in a crystal with a gap a charged one may cost less.", "An element's sites are numbered in the order in which the structure lists them.", "The values leave out spin–orbit coupling.", "The remaining notes are on the crystal's structure and ground state.", "With spin–orbit coupling a gap in r²SCAN+rVV10 is usually too narrow, so it needn't be nearer the real one than the gap without."], "caution": "The crystal's structure or ground state is in some doubt; see the notes after the results.", "values": {"energy_to_exchange_two_nearby_atoms_eV": 1.67}, "structure": {"origin_choice": 2, "cell": {"a": 14.717}, "sites": [["Na", "16c", 0, 0, 0], ["Na", "48f", 0.3963, 0.125, 0.125], ["Sn", "8a", 0.125, 0.125, 0.125], ["Sb", "32e", 0.2366, 0.2366, 0.2366]], "relaxed_in": "r²SCAN+rVV10", "starting_structure": "a measured one from the Crystallography Open Database"}, "ground_state": {"method": "r²SCAN+rVV10", "program": "dft", "energy_above_hull_meV_per_atom": 0, "magnetic_order": "none"}, "notes_on_the_results": {"notes": ["The cheapest pair is Na2–Sn (3.99 Å), whose exchange takes 1.67 eV.", "The mean distance to the atoms that were nearest to each site goes from 3.28 to 3.08 Å with Sn on Na2's site (2 Na and 4 Sb, which end at 2.87 to 3.35 Å) and from 3.02 to 3.01 Å with Na on Sn's site (4 Na and 4 Sb). The distances that shorten by 0.4 Å or more, to under 3.6 Å, are 2 Sb–Sn from 3.30 to 2.88 Å.", "The crystal's gap in r²SCAN+rVV10 is 0.46 eV, and the swap leaves 4.0 electrons in it, about 0.2 eV above the valence band (from 0.1 to 0.8 eV in this cell).", "One Na lies 8.1 Å away, about as far as the supercell reaches, yet its bond to one Sb, which is 6.1 Å from the defect, goes from 3.17 to 3.42 Å. So the distortion may be that of the defect and its copies together, and a lone one's may differ. A learned potential (PET-OMat) gave DFT its first guesses, and found no other low minimum by pushing the atoms around this pair, leaving aside any in which it goes back. Also relaxed: Sb–Sn (2.84 Å), 0.15 eV higher; Na1–Sn (3.19 Å), 0.24 eV higher. Further pairs were relaxed only with that potential, which puts Na2–Sb (3.17 Å), Na2–Sb (3.30 Å) and Na1–Sb (3.49 Å) higher, though it can misrank them.", "The remaining notes are on the crystal's structure and ground state.", "The ground state's band edges weren't searched for again with spin–orbit coupling, so its gap with that may be too wide.", "In r²SCAN+rVV10, a gap as narrow as this crystal's is often half the real one, or less."]}, "run_times": {"this_property": ["The learned potential PET-OMat, relaxations of a supercell with an antisite pair (78 atoms, 6 defect positions): 63 s on 16 vCPUs (AMD EPYC).", "r²SCAN+rVV10 relaxation in a fixed cell, 4 runs (78 atoms, 9 k-points): from 64 s (4 steps) to 90 s (5 steps) on 16 vCPUs (AMD EPYC), summing to 5.2 min.", "r²SCAN+rVV10 single point, 8 runs (78 atoms): from 67 s (16 k-points) to 2.9 min (9 k-points, spin-polarised) on 16 vCPUs (AMD EPYC), summing to 14 min.", "r²SCAN+rVV10 single point, 2 runs (26 atoms): 16 s (3×3×3 k-mesh) and 33 s (48 k-points) on 4 vCPUs (AMD EPYC).", "Together these used 5.4 vCPU-hours.", "Its runs, timed or not, include those on the perfect crystal."]}}